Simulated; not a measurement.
{"formula": "MoSeS", "space_group": "P-3m1", "property": "point defect", "of": {"defect": "Re on Mo's site"}, "method": {"name": "HSE06 supercell at one k-point, with the atoms held where r²SCAN+rVV10 left them after a search in PBEsol, and corrected for its size", "program": "VASP 6.6.1, with our DFT code for the band gap and the permittivities, and pydefect 0.10.1 for the correction"}, "notes": ["Charges from +3 to −1 were calculated, in a supercell of 54 atoms whose images lie 9.7 Å apart. There, at one mean-value k-point, away from Γ, VASP relaxed 18 defect structures with PBEsol, and then, with r²SCAN+rVV10, the best at each charge that the defect held. A relaxation stops, often at its first step in the second functional, once it is predicted to gain under 4 meV more in the first or 8 meV in the second, and that gain is counted. One that runs out of steps may have up to 50 meV left. The size correction (after Kumagai and Oba) uses a static permittivity of 6.3 to 15.8 by axis.", "VASP then ran HSE06 on four of the defect's structures and on the perfect cell, with the atoms held. Those are the states that were stable in r²SCAN or might become so, with any other spin that lay lowest in PBEsol but that neither of the two could hold, and the hybrid hasn't tested any other charge. The valence-band top is the perfect cell's highest level, moved by r²SCAN's step from its k-point to the true top, and the gap of 1.3 eV is HSE06's by our DFT code.", "Spin–orbit coupling is left out, though it is strong in the 5d shell of Re, so any level or spin that involves that shell is less sure."], "caution": "Some of these results are doubtful; see the notes after them.", "structure": {"cell": {"a": 3.238, "c": 12.775}, "sites": [["Mo", "2d", "1/3", "2/3", 0.2401], ["Se", "2d", "1/3", "2/3", 0.6276], ["S", "2d", "1/3", "2/3", 0.8791]], "relaxed_in": "r²SCAN+rVV10", "starting_structure": "a calculated one from the Open Quantum Materials Database"}, "values": {"stable_charges": null, "transition_levels": null}, "ground_state": {"method": "r²SCAN+rVV10", "program": "our DFT code", "energy_above_hull_meV_per_atom": 10, "magnetic_order": "none"}, "notes_on_the_results": {"notes": ["Its levels in HSE06 aren't settled, since not every run finished soundly.", "Counting from the valence-band top, the study from r²SCAN+rVV10's energies, in the same gap, has (+1/0) at 0.87 eV.", "These further numbers aren't settled. By HSE06's own states, at +1 and −1, (+1/−1) lies 0.13 eV below the conduction-band bottom.", "The remaining notes are on the crystal's structure and ground state.", "At its size, the gap in r²SCAN+rVV10 is typically 20 to 40% too narrow, by our tests, and can be under half the real one."], "on_the_method": {"known_error": "Twenty donors' levels were 0.13 eV from measured ones on average, but the eight deeper than 0.1 eV were 0.3 off and the worst 1.2."}}, "run_times": {"this_property": ["Our DFT code, r²SCAN single point, 2 runs (6 atoms): 5 s (98 k-points) and 9 s (432 k-points) on 4 vCPUs.", "Our DFT code, r²SCAN single point with band energies, 3 runs (6 atoms, 225 k-points): from 5 s (bands at 21 k-points) to 13 s (bands at 179 k-points) on 4 vCPUs (AMD EPYC), summing to 26 s.", "Our DFT code, HSE06 single point with band energies (6 atoms, 225 k-points, bands at 1 k-point): 59 s on 16 vCPUs (AMD EPYC).", "Our DFT code, HSE06 single point (6 atoms, 225 k-points): 38 s on 16 vCPUs (AMD EPYC).", "Our DFT code, r²SCAN single point with band energies (6 atoms, 225 k-points, bands at 4 k-points): 6 s on 4 vCPUs (AMD EPYC).", "Our DFT code, r²SCAN DFPT Γ-point phonons, permittivity and Born charges with their ground state (6 atoms, 225 k-points, further k-points of its own for the field's response): 25 s on 16 vCPUs (AMD EPYC).", "pydefect, finite-size charge corrections, 23 runs: 2 to 4 s each on 4 vCPUs, summing to 52 s.", "Its runs, timed or not, include those on the perfect crystal, and the semilocal search for the defect's structures."]}}